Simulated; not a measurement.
{"formula": "Cs5CuO2Se", "space_group": "P4/mmm", "property": "effective masses", "method": {"name": "r²SCAN+rVV10 without spin–orbit coupling or phonons, as the bare bands' conductivity masses, averaged over each edge's carriers at 300 K", "program": "The DFT code and BoltzTraP2 26.3.1"}, "notes": ["A carrier's mass is the harmonic mean over directions.", "The distance to the next band is the least at one k-point, among the states within 0.1 eV of the edge.", "Values are capped at 50 mₑ. A heavier mass is only rough, and the interpolation's noise can make it far too light.", "The remaining notes are on the crystal's structure and ground state.", "r²SCAN binds monovalent Cu in oxides too weakly against divalent Cu and the metal, by about 0.1 eV for each Cu atom in our test against measurement. So it makes Cu₂O unstable against CuO and Cu, though the real one is stable.", "r²SCAN+rVV10 puts Cu's and Ag's filled d levels too high, so such a compound's gap is typically 0.6 to 1.1 eV too narrow, and can close."], "caution": "Some of these results are doubtful; see the notes after them.", "values": {"electron_mass_mₑ": 0.74, "electron_masses_by_direction_mₑ": {"in the ab plane": 0.99, "along c": 0.49}, "electron_density_of_states_mass_mₑ": 0.72, "effective_density_of_conduction_states_at_300_K_per_cm3": 1.5e+19, "conduction_bottom_at": "Γ", "distance_to_the_next_conduction_band_eV": 1.11, "hole_mass_mₑ": 2.8, "hole_masses_by_direction_mₑ": {"in the ab plane": 1.9, "along c": "over 50"}, "hole_density_of_states_mass_mₑ": 9.5, "effective_density_of_valence_states_at_300_K_per_cm3": 7.3e+20, "valence_top_at": "Z", "distance_to_the_next_valence_band_eV": 0.0}, "structure": {"cell": {"a": 5.816, "c": 9.361}, "sites": [["Cs", "1a", 0, 0, 0], ["Cs", "4i", 0, 0.5, 0.2635], ["Cu", "1b", 0, 0, 0.5], ["O", "2g", 0, 0, 0.3098], ["Se", "1c", 0.5, 0.5, 0]], "relaxed_in": "r²SCAN+rVV10", "starting_structure": "a calculated one, made by putting other elements into a structure from the Materials Project or the Crystallography Open Database and relaxing it with the learned potential PET-OMat"}, "ground_state": {"method": "r²SCAN+rVV10", "program": "dft", "energy_above_hull_meV_per_atom": 9, "magnetic_order": "none"}, "notes_on_the_results": {"notes": ["Holes, whose edge lies at Z: 1.87 mₑ in the ab plane and 95 along c, with a harmonic mean of 2.77. Their density-of-states mass, with all bands and valleys, is 9.47 mₑ. Two bands meet at the edge, to within 5 meV.", "The gap of these bands, 0.90 eV, is well under HSE06's with spin–orbit coupling, 2.06, so their edges may be other states than the real ones, or have other shapes."], "on_the_method": {"known_error": "These bands' gap is far from HSE06's, which our tests don't cover, and a light band's mass can then be off by a factor of two or more."}}, "run_times": {"this_property": ["r²SCAN+rVV10 single point with band energies, 3 runs (9 atoms, 72 k-points): from 15 s (bands at 1 k-point) to 22 s (bands at 23 k-points) on 4 vCPUs (Intel Xeon), summing to 57 s.", "r²SCAN+rVV10 single point with band energies, 4 runs (9 atoms, 72 k-points): from 6 s (bands at 118 k-points) to 26 s (bands at 320 k-points) on 16 vCPUs, summing to 50 s.", "BoltzTraP2, band interpolation and Boltzmann transport (9 atoms, 3 bands, 377 irreducible k-points): 7 s on 4 vCPUs (Intel Xeon).", "Together these used 18 vCPU-minutes."]}}